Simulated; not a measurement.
{"formula": "C14H8Cl2FeN5S2", "space_group": "P-1", "property": "orbital make-up of the electronic states", "method": {"name": "r²SCAN+rVV10, with Löwdin's projections of the states", "program": "our DFT code", "known_error": "In our tests on 61 crystals, our DFT code and VASP agreed within 0.05 eV on a centre and 1 point on a share nine times in ten, but another choice of orbitals often changes a share by 10 to 60% of itself, and typically moves a centre by 0.1 eV, or by 0.3 for an early metal's d and 0.7 for a metal's p."}, "notes": ["Our DFT code projects the states on free atoms' orbitals, made orthogonal by Löwdin's method, and our own script averages over energy, so counts and shares are approximate.", "The remaining notes are on the crystal's structure and ground state.", "Without a U, the gap in r²SCAN+rVV10 of a compound with moments on an open d shell can be several times too narrow.", "r²SCAN+rVV10 can choose the wrong magnetic order, or give one to a crystal that really has none."], "structure": {"cell": {"a": 7.255, "b": 8.165, "c": 15.96, "alpha": 104.35, "beta": 89.24, "gamma": 116.15}, "sites": [["Fe", "2i", 0.0903, 0.1911, 0.328], ["C", "2i", 0.0071, 0.2534, 0.1535], ["C", "2i", 0.0369, 0.1755, 0.6205], ["C", "2i", 0.1119, 0.8483, 0.9318], ["C", "2i", 0.1293, 0.7858, 0.003], ["C", "2i", 0.1473, 0.3668, 0.6373], ["C", "2i", 0.1577, 0.0538, 0.8495], ["C", "2i", 0.1714, 0.2354, 0.7566], ["C", "2i", 0.2166, 0.0388, 0.9333], ["C", "2i", 0.2249, 0.535, 0.2535], ["C", "2i", 0.2577, 0.9209, 0.0761], ["C", "2i", 0.3452, 0.1743, 0.0059], ["C", "2i", 0.3531, 0.6175, 0.3926], ["C", "2i", 0.3646, 0.112, 0.0775], ["C", "2i", 0.4363, 0.7932, 0.3794], ["N", "2i", 0.0254, 0.8741, 0.7974], ["N", "2i", 0.051, 0.1016, 0.687], ["N", "2i", 0.1209, 0.436, 0.1742], ["N", "2i", 0.224, 0.2173, 0.8329], ["N", "2i", 0.2339, 0.4729, 0.3223], ["H", "2i", 0.0598, 0.9176, 0.4391], ["H", "2i", 0.0438, 0.6382, 0.002], ["H", "2i", 0.1577, 0.4554, 0.5955], ["H", "2i", 0.2747, 0.8778, 0.1333], ["H", "2i", 0.3754, 0.5866, 0.4527], ["H", "2i", 0.4262, 0.3226, 0.0071], ["H", "2i", 0.4632, 0.213, 0.1357], ["H", "2i", 0.4632, 0.0726, 0.5759], ["S", "2i", 0.2732, 0.4594, 0.7402], ["S", "2i", 0.3647, 0.7785, 0.2752], ["Cl", "2i", 0.1025, 0.7551, 0.5696], ["Cl", "2i", 0.3929, 0.2187, 0.3787]], "relaxed_in": "r²SCAN+rVV10", "starting_structure": "a measured one from the Crystallography Open Database"}, "values": {"filled_shells": null, "shares_of_the_band_edges_percent": null}, "ground_state": {"method": "r²SCAN+rVV10", "program": "our DFT code", "energy_above_hull_meV_per_atom": 272, "magnetic_order": "antiferromagnetic"}, "notes_on_the_results": {"notes": ["A run for this analysis departs from the ground state's: a moment differs by 1.28 μB and the gap between the same k-points is 0.69 eV in place of 1.04. So one of the two isn't converged, or they are in different states. For that reason its figures, which follow, don't count as the crystal's values. Filled states per atom, of the shells that this analysis covers, with their centre, and in brackets their mean energies around the 10% and the 90% mark: Fe 3d, 6.2 electrons at −2.76 eV (−4.61 to −0.18); C 2p, 2.6 electrons at −5.33 eV (−9.81 to −1.31); N 2p, 3.6 electrons at −4.68 eV (−9.70 to −1.34); H 1s, 0.7 electrons at −6.40 eV (−10.10 to −3.64); S 3p, 3.7 electrons at −3.97 eV (−8.11 to −1.56); Cl 3p, 5.6 electrons at −2.27 eV (−3.93 to −1.11). Energies are from the valence-band top, and states are counted down to −12 eV. A shell may have gaps between its marks, and a little weight in a distant band can pull either one far out.", "A run for this analysis departs from the ground state's: a moment differs by 1.28 μB and the gap between the same k-points is 0.69 eV in place of 1.04. So one of the two isn't converged, or they are in different states. For that reason its figures, which follow, don't count as the crystal's values. States within 0.3 eV of the valence-band top: 30% Fe 3d, 29% C 2p, 24% N 2p, 8% S 3p and 7% Cl 3p. The highest filled state itself is 80% Fe 3d, 12% Cl 3p, 3% N 2p and 3% C 2p. States within 0.3 eV of the conduction-band bottom: 49% Fe 3d, 23% N 2p, 10% Cl 3p, 4% S 3p, 2% C 2p and 11% in other orbitals. The lowest empty state itself is 50% Fe 3d, 23% N 2p, 10% Cl 3p, 4% S 3p, 2% C 2p, 1% H 1s and 11% in other orbitals. The analysis covers only Fe 3d, C 2p, N 2p, H 1s, S 3p and Cl 3p, so any other shell, such as the s of Fe, counts among the other orbitals, however large its part."]}, "run_times": {"this_property": ["Our DFT code, r²SCAN+rVV10 single point with density of states, with its SCF unconverged (128 atoms, 3×3×3 k-mesh, 140-point k-mesh for the density of states, spin-polarised): 35 min on 16 vCPUs (Intel Xeon).", "Our DFT code, r²SCAN+rVV10 single point with density of states (128 atoms, 3×3×3 k-mesh, 140-point k-mesh for the density of states, spin-polarised): 44 min on 32 vCPUs (Intel Xeon).", "Our DFT code, r²SCAN+rVV10 single point with density of states (128 atoms, 36 k-points, 140-point k-mesh for the density of states, spin-polarised): 81 min on 16 vCPUs (Intel Xeon).", "Together these used 54 vCPU-hours."]}}